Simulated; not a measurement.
{"formula": "Sr3SnSe4", "space_group": "Pmm2", "property": "band gap under pressure", "method": {"name": "r²SCAN+rVV10, from cells of slightly less and more volume with the shape and atoms relaxed, at 0 K", "program": "dft", "known_error": "In our tests of r²SCAN on nine mostly stiff crystals without moments, the gap's dE/d ln V was on average 1.0 eV from the measured one and its dE/dP 7 meV per GPa, though a soft crystal's error per GPa can be many times that."}, "notes": ["The slopes leave out spin–orbit coupling, which can change them."], "caution": "The crystal's structure or ground state is in some doubt; see the notes after the results.", "structure": {"cell": {"a": 4.365, "b": 12.399, "c": 4.412}, "sites": [["Sr", "1a", 0, 0, 0], ["Sr", "2h", 0.5, 0.2528, 0.4968], ["Sn", "1b", 0, 0.5, 0.014], ["Se", "1c", 0.5, 0, 0.4998], ["Se", "1d", 0.5, 0.5, 0.4311], ["Se", "2g", 0, 0.2526, 0.9985]], "relaxed_in": "r²SCAN+rVV10", "starting_structure": "a calculated one from the Open Quantum Materials Database"}, "values": {"gap_slope_with_pressure_meV_per_GPa": -64.7, "gap_slope_with_log_volume_eV": 2.89, "least_direct_gap_slope_with_log_volume_eV": 2.85, "hydrostatic_bulk_modulus_GPa": 44.7}, "ground_state": {"method": "r²SCAN+rVV10", "program": "dft", "energy_above_hull_meV_per_atom": 20, "band_gap_eV": 0.89, "band_gap_with_spin_orbit_eV": 0.85, "magnetic_order": "none"}, "notes_on_the_results": {"notes": ["With 2% less and more volume (steps of 0.02 in ln V), and the shape and atoms relaxed, the pressure changes by +0.93 and −0.85 GPa, which is a bulk modulus of 44.7 GPa. Each 1% of volume changes a by 0.30%, b by 0.33% and c by 0.38%.", "The r²SCAN+rVV10 gap changes by −59 meV when squeezed and by +57 meV when stretched, so dE/d ln V is 2.89 eV and dE/dP is −64.7 meV per GPa.", "The least direct gap changes by −58 meV when squeezed and by +56 meV when stretched, so its dE/d ln V is 2.85 eV and its dE/dP is −63.8 meV per GPa.", "The remaining notes are on the crystal's structure and ground state.", "At its size, the gap in r²SCAN+rVV10 is typically 20 to 40% too narrow, by our tests, and can be under half the real one."]}, "run_times": {"this_property": ["r²SCAN+rVV10 relaxation in a fixed cell, 6 runs (8 atoms, 144 k-points): from 15 s to 26 s (both of those: 3 steps) on 16 vCPUs (AMD EPYC), summing to 2.1 min.", "r²SCAN+rVV10 single point with band energies, 3 runs (8 atoms, 100 k-points): from 22 s to 26 s (both of those: bands at 36 k-points) on 4 vCPUs (AMD EPYC), summing to 72 s.", "Together these used 38 vCPU-minutes."]}}